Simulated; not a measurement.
{"formula": "MgGa4O7", "space_group": "C2/c", "property": "point defect", "of": {"defect": "Ga on Mg's site"}, "method": {"name": "HSE06 supercell at one k-point, with the atoms held where r²SCAN left them after a search in PBEsol, and corrected for its size", "program": "VASP 6.6.1, with our DFT code for the band gap and the permittivities, and pydefect 0.10.1 for the correction"}, "notes": ["Charges from +1 to −1 were calculated, in a supercell of 96 atoms whose images lie 10.4 Å apart. There, at one mean-value k-point, away from Γ, VASP relaxed ten defect structures with PBEsol, and then, with r²SCAN, the best at each charge that the defect held. A relaxation stops, often at its first step in the second functional, once it is predicted to gain under 4 meV more in the first or 8 meV in the second, and that gain is counted. One that runs out of steps may have up to 50 meV left. The size correction (after Kumagai and Oba) uses a static permittivity of 6 to 26 by axis.", "Only the nearest neighbours are listed, so longer bonds may be left out.", "The remaining notes are on the crystal's structure and ground state.", "The gap in r²SCAN is typically 20 to 30% too narrow, by our tests."], "caution": "Some of these results are doubtful; see the notes after them.", "values": {"host_band_gap_eV": 4.5, "stable_charges": [1, 0], "transition_levels": [{"charges": "+1/0", "above_valence_band_eV": 4.47, "below_conduction_band_eV": 0.04, "kind": "shallow donor"}]}, "structure": {"cell": {"a": 12.581, "b": 8.856, "c": 5.471, "beta": 104.97}, "sites": [["Mg", "4e", 0, 0.2194, 0.25], ["Ga", "8f", 0.1212, 0.4359, 0.7133], ["Ga", "8f", 0.1465, 0.0836, 0.8319], ["O", "4e", 0, 0.4541, 0.25], ["O", "8f", 0.1014, 0.2414, 0.6141], ["O", "8f", 0.1053, 0.0849, 0.1302], ["O", "8f", 0.1994, 0.4364, 0.0553]], "relaxed_in": "r²SCAN", "starting_structure": "a guess, made by putting other elements into another crystal's structure, and relaxing or resizing it with learned potentials"}, "ground_state": {"method": "r²SCAN", "program": "our DFT code", "energy_above_hull_meV_per_atom": 41, "magnetic_order": "none"}, "notes_on_the_results": {"notes": ["VASP then ran HSE06 on two of the defect's structures and on the perfect cell, with the atoms held. Those are the states that were stable in r²SCAN or might become so, and the hybrid hasn't tested any other charge. The valence-band top is the perfect cell's highest level, moved by r²SCAN's step from its k-point to the true top, and the gap of 4.5 eV is HSE06's by our DFT code.", "As the Fermi level rises through the gap, the defect's charge goes from +1 to 0. (+1/0) is shallow: no deeper state of its electron was found, and a hydrogen-like model with a calculated band mass of 0.33 free-electron masses binds it by roughly 0.037 eV. No negative state was found to be stable in the gap.", "Counting from the valence-band top, the study from r²SCAN's energies, in the same gap, has (+1/0) shallow, about 0.037 eV from the conduction-band bottom by a hydrogen-like model.", "At a charge of +1, it has 5 O at 1.92 to 2.00 Å, where Mg had 5 O at 2.01 to 2.08 Å.", "At a charge of −1 the extra electrons spread widely from each of the search's usual starting structures that settled in PBEsol, whose conduction band lies too low. So four distorted starting structures were relaxed again at a k-point where that band lies 0.85 eV higher. None gave a settled structure with those electrons localised in the gap. A DX centre isn't ruled out.", "A shallow level's depth isn't the hybrid's own, since the model takes its mass and permittivity from the study in r²SCAN. HSE06 often makes so wide a gap too narrow, by a few tenths of an eV or, in the widest, by over 2 eV, so levels may lie further from one edge or both than is given, and one just inside the true gap may be missed."], "on_the_method": {"known_error": "This sort of defect wasn't checked systematically, but donors' levels deeper than 0.1 eV were 0.3 eV from measured ones on average, and anion vacancies' 0.5 eV."}}, "run_times": {"this_property": ["Our DFT code, r²SCAN single point (24 atoms, 36 k-points): 10 s on 4 vCPUs (Intel Xeon).", "Our DFT code, HSE06 single point with band energies (24 atoms, 30 k-points, bands at 2 k-points): 93 s on 16 vCPUs (Intel Xeon).", "Our DFT code, r²SCAN single point with band energies (24 atoms, 64 k-points, bands at 4 k-points): 21 s on 4 vCPUs (Intel Xeon).", "Our DFT code, r²SCAN DFPT Γ-point phonons, permittivity and Born charges with their ground state (24 atoms, 36 k-points, further k-points of its own for the field's response): 65 s on 16 vCPUs (AMD EPYC).", "pydefect, finite-size charge corrections, 11 runs: 2 to 5 s each on 4 vCPUs, summing to 36 s.", "Its runs, timed or not, include those on the perfect crystal, and the semilocal search for the defect's structures."]}}